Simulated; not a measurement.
{"formula": "GdHICl", "space_group": "P-3m1", "property": "band gap", "method": {"name": "HSE06, without phonons or spin–orbit coupling, but for the values that name the coupling", "program": "dft", "known_error": "In our tests on ten ionic halides to which it gave 4 to 6 eV, HSE06 was 1.1 to 2.6 eV narrower than the measured band gap."}, "notes": ["Whether the gap is direct is judged in the zone of the magnetic cell, which is 4 times as large as the crystal's primitive cell and folds its bands.", "That is with the moments along c, and is only an estimate, since a magnet's band edges may be other states in the two methods.", "The remaining notes are on the crystal's structure and ground state.", "r²SCAN+rVV10 can choose the wrong magnetic order, or give one to a crystal that really has none."], "caution": "The crystal's structure or ground state is in some doubt; see the notes after the results.", "structure": {"cell": {"a": 3.912, "c": 14.139}, "sites": [["Gd", "2c", 0, 0, 0.2217], ["H", "2d", "1/3", "2/3", 0.2257], ["I", "2d", "1/3", "2/3", 0.6245], ["Cl", "2d", "1/3", "2/3", 0.8977]], "relaxed_in": "r²SCAN+rVV10", "starting_structure": "a calculated one from the Open Quantum Materials Database"}, "values": {"band_gap_eV": 4.29, "gap_type": "indirect, but nearly direct", "least_direct_gap_eV": 4.31, "band_gap_with_spin_orbit_eV": 3.84}, "ground_state": {"method": "r²SCAN+rVV10", "program": "dft", "energy_above_hull_meV_per_atom": 11, "band_gap_eV": 2.95, "band_gap_with_spin_orbit_eV": 2.5, "magnetic_order": "antiferromagnetic"}, "notes_on_the_results": {"notes": ["The gap with spin–orbit coupling is HSE06's, less the 0.45 eV that the coupling takes from the gap in r²SCAN+rVV10 on this structure.", "The remaining notes are on the crystal's structure and ground state.", "The ground state's band edges weren't searched for again with spin–orbit coupling, so its gap with that may be too wide."]}, "run_times": {"this_property": ["HSE06 single point with band energies (32 atoms, 12 k-points, bands at 8 k-points, spin-polarised): 3.2 min on 32 vCPUs (Intel Xeon)."]}}